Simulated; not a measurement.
{"material": "amorphous Si₁O₁.₇₁N₀.₁₉ on monolayer MoS₂", "family": "amorphous insulators on monolayer channels", "design": {"channel": "MoS2", "host": "Si", "guest": null, "share": 0.4, "nitrogen": 0.1}, "what": "band alignment of amorphous Si₁O₁.₇₁N₀.₁₉ and monolayer MoS₂, as the mean of 16 stacks", "method": "A stack is periodic, with one perfect trigonal prismatic sheet of 12 formula units between the two faces of a film of the insulator. The film was melted and quenched alone by the learned potential PET-MAD, with every mass set to 25 u, and four hydrogens on each face, which extra anions balance (two H₂O in an oxide). Restraints kept it within 21 Å, the anions apart, and each hydrogen on an anion near its face. That potential, with D3's dispersion, laid the sheet on the film and set the stack's height. Then r²SCAN+rVV10 relaxed its atoms for up to about eight steps at Γ, and r²SCAN at one other k-point lined up the sheet and the film's middle by the potentials at their atoms. The insulator's edges are medians over 6 cells of the glass alone, which PET-MAD quenched and r²SCAN relaxed. They are from PBE0 with 1/ε∞ of exact exchange, in one snapshot of PET-MAD's zero-point and 300 K vibrations. The sheet is cut from the 2H crystal, as r²SCAN+rVV10 relaxes that. Its edges are the free sheet's in HSE06, each moved as spin–orbit coupling moves r²SCAN's. The code is our DFT code, but for the crystal, the spin–orbit shifts and the glass's ε∞, which are VASP's. The optical permittivity is from r²SCAN in VASP.", "check_against_measurements": {"summary": "This method failed its check, against 20 barriers for holes by photoemission on MoS₂ and WS₂ of one or more layers. A change of insulator was 1.31 eV off (root mean square), where 0.5 was allowed and predicting no change gives 1.28. The values were 1.0 eV off, and the worst, one each of TiO₂ and ZnO, 2.5 eV. Three changes of channel on silica were 0.95 eV off, against 0.57. Six conduction edges by internal photoemission were from 0.4 eV too low to 1.4 eV too high. These figures are from before hydrogen was tethered to the anions in the melt. The channel's gap, which the barrier for electrons subtracts, is unchecked, as are the density, the permittivity and the bonds.", "properties": {}}, "caveats": ["The barriers rest on the dipoles of the film's faces, which the potential and the assumed amount of hydrogen set, and the standard errors leave that out. The potential feels no long-range field, and nothing keeps a film unpolarised. So a stack's barriers are for the film's middle, between faces whose own can differ by 2 eV. An insulator that is grown on a sheet may meet it quite differently, and its screening of the sheet's gap isn't included.", "A stack has a gap if r²SCAN gives it over 0.3 eV at its one k-point. The others are averaged in, and the mean is unsound if they are the majority.", "By our own rule, a cell is partly crystallised if its cations' strongest Bragg peak is over half a perfect crystal's. Glassy ones have 0.15 to 0.4 of it, and some lie between.", "The hybrid's gaps of these glasses can miss those of real films by about 2 eV either way. Silica's is 9.9 eV against a measured 8.9 (Afanas'ev and Stesmans, 2000).", "The quick quench leaves defects in some films, such as molecules of water, or silicon with under four anions."], "against_photoemission": "This very pair wasn't compared. In the check's SiO₂ on monolayer MoS₂, the insulator's conduction edge over the channel's valence edge is 1.41 eV above one group's measured value. In the check's SiO₂ on multilayer MoS₂, the insulator's conduction edge over the channel's valence edge is 0.97 eV above one group's measured value. Nitrogen moves the valence edge, and this design may miss by another amount.", "percent_of_stacks_with_a_gap": 87.5, "channel_gap_ev": 2.088, "values": {"electron_barrier_ev": 3.28, "hole_barrier_ev": 3.178, "insulator_gap_ev": 8.546, "density_g_cm3": 2.292, "optical_permittivity": 2.27}, "standard_errors_of_sampling": {"electron_barrier_ev": 0.181, "hole_barrier_ev": 0.241, "insulator_gap_ev": 0.257, "density_g_cm3": 0.049, "optical_permittivity": 0.028}, "standard_deviation_between_stacks_ev": 0.64, "with_the_glass_edges_from": {"r2scan": {"electron_barrier_ev": 2.184, "hole_barrier_ev": 0.961}, "hse06": {"electron_barrier_ev": 2.451, "hole_barrier_ev": 1.733}, "dielectric_dependent_pbe0_at_rest": {"electron_barrier_ev": 3.429, "hole_barrier_ev": 3.257}}, "partly_crystallised_but_counted_with_the_rest": {"stacks": "0 of 16", "cells_of_the_glass": "0 of 6"}, "estimate_for_four_sheets": {"how": "No such stack was calculated. Four free sheets' edges are placed by the potentials at their outermost sheet's atoms, in the monolayer's line-up. They are from a 6×6 k-mesh, which can widen the gap by about 0.1 eV.", "electron_barrier_ev": 3.288, "hole_barrier_ev": 3.718, "channel_gap_ev": 1.541}, "definitions": "The barrier for holes is the channel's valence edge less the insulator's, and that for electrons is the insulator's conduction edge less the channel's. By our own rule, the glass's valence edge passes over one filled level for every 20 anions, which in oxides usually puts it 0.2 to 0.7 eV under the highest, and with nitrogen can put it further. Its conduction edge passes over up to as many empty levels that are spread over fewer than ten atoms.", "run_times": ["r²SCAN and HSE06 on the channel in our DFT code, 2 runs (3 to 12 atoms): 8 to 30 s each on 16 vCPUs (AMD EPYC, Intel Xeon).", "melt, quench and vibrations of the glass with PET-MAD, 6 runs (119 atoms): 1,652 to 2,579 s each on 4 vCPUs (AMD EPYC).", "r²SCAN relaxation of the glass in our DFT code, 6 runs (119 atoms): 101 to 241 s each on 16 vCPUs (AMD EPYC, Intel Xeon).", "levels of the glass in our DFT code, once with HSE06 and twice with dielectric-dependent PBE0, 6 runs (119 atoms): 208 to 285 s each on 16 vCPUs (AMD EPYC).", "melt and quench of the film with PET-MAD, 16 runs (140 atoms): 854 to 2,602 s each on 4 vCPUs (AMD EPYC, Intel Xeon).", "relaxation of the sheet on the film with PET-MAD and D3, 16 runs (176 atoms): 262 to 558 s each on 4 vCPUs (Intel Xeon).", "r²SCAN+rVV10 relaxation of the stack in our DFT code, 16 runs (176 atoms): 67 to 221 s each on 16 vCPUs (AMD EPYC, Intel Xeon)."]}